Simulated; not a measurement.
{"title": "ClF₃ breaking its Cl–F bond, on bare InP(110)", "sort": "an etchant's dissociation", "process": "chemical etching, by neutral molecules or atoms in a vacuum, with no ions, light or solvent", "equation": "the surface + ClF₃(g) → ClF₂ (on 2 In) + F (on 1 P)", "notation": "A star marks an atom that is bound to the rest of the solid, a dot a dangling bond, and (g) one molecule or atom in the gas.", "surface": "bare InP(110).", "molecules": ["ClF₃, chlorine trifluoride"], "series": [{"series": "A molecule breaks one of its bonds on a bare surface (the surface: bare InP(110))", "what_changes": "the etchant", "here": "ClF₃"}, {"series": "A molecule breaks one of its bonds on a bare surface (the etchant: ClF₃)", "what_changes": "the surface and its site", "here": "bare InP(110)"}], "method": {"slab": "The slab was cut from the bulk crystal, with 5 atomic layers and a bare, relaxed back. The lowest 2 are held. For this record DFT relaxed all but the 24 held atoms of the slab's 60 (In₃₀P₃₀), in a periodic cell of 12.49 by 11.77 Å at 90° (1.47 nm²) that is 25 Å high.", "dft": "Plane-wave PAW DFT, with a cutoff of 570 eV (around which the plane waves fade out), a 2×2 mesh of k-points shifted from Γ by 0.5 and 0.5 of a step, Gaussian smearing of 0.01 eV and a dipole correction. Each gas is one molecule in a box, at the same cutoff. Structures were converged on r²SCAN+rVV10's own forces, to 0.03 eV/Å unless a doubt says otherwise, by our optimiser, in which a learned potential only chooses the next point. Each energy is then a single point with a search for lower electronic states, magnetic ones included. The values in HSE06-D3(BJ), rev-vdW-DF2, RPBE and ωB97M-V are such single points on r²SCAN+rVV10's structures, and not those methods' own minima or saddles. RPBE has no dispersion term, so can put a state that dispersion binds, as it does a large adsorbed molecule, far too high.", "search": "Paths were searched with the potential PET-MAD (PET-MAD-S 1.6, learned from r²SCAN without spin), with D3(BJ) added. From 8 choices of reacting atoms it relaxed 80 poses with the bonds half made, tried to climb from 16 of them to saddles, and drove the bonds from 10 other starts, and found 10 paths, repeats included. The choices were of these sorts: with only F drawn to In; with F drawn to In and Cl to P; with F drawn to In and Cl to In. One of the lowest paths was then tried in DFT. A lower path, or another reaction altogether, may exist. Any barrier between the gas and the path's start wasn't searched for in DFT. Beside those counts, a second search from 34 new starts, with another learned potential, offered DFT no further path. The lowest product was sought from poses of the whole gas, and then by 659 relaxations in another learned potential, with the fragments set down at random sites or as in like cases' products. DFT relaxed 3 of the forms that those searches gave. The times that are listed leave out those searches' runs on the potentials.", "zero_point_terms": "They are harmonic, from the vibrations of 10 atoms at and around the reacting bonds, with all the others held."}, "known_errors": ["This sort of step hasn't been checked against measurements. Where 17 saddles from the same search were set against experiments, mostly for small molecules on silicon and metals, r²SCAN+rVV10's energy from the gas was off by 0.38 eV on average (70% of their mean size), and too low in 16.", "In a random 44 steps with a whole barrier, a harder search from another seed moved that by a mean 0.04 eV (3%), and lowered no highest saddle by over 0.05 eV, but in two it found only a barrier 0.3 or 0.5 eV (5 or 48%) higher. Of eight with a partial or stray path, it lowered one by 1.05 eV (75% of those barriers' mean). Of 11 with no barrier, it gave a saddle in one. ", "Energies are electronic ones, extrapolated to no smearing, with no zero-point, thermal or entropy terms and no spin–orbit coupling. They hold for this slab and coverage, and the slab's size wasn't varied for this case."], "reacting_bonds": {"mechanism_searched": "One Cl–F bond parts. The halves were drawn towards open atoms of the surface, but are free to end anywhere, or to part further.", "site_and_mechanism": "with F drawn to In and Cl to P", "bonds_to_break": ["F63–Cl61"], "pairs_that_the_search_drew_together": ["In49–F63", "P55–Cl61"]}, "outcome": "No barrier was found along this path. DFT followed it downhill to the reacted state. It starts 0.17 eV below the reactants apart, with the gas's nearest atom 3.6 Å from one of the surface's. The lowest product found with no other bond of the gas parted is another form of ClF₂ (on 2 In) + F (on 1 P).", "values": [{"quantity": "barrier from the path's start to its end", "definition": "No saddle was found, in r²SCAN+rVV10. The other methods didn't test that.", "eV": {"r²SCAN+rVV10": 0.0}}, {"quantity": "reaction energy", "definition": "The energy of the path's end less that of the reactants apart. It's negative where the step releases energy. The product is the minimum in which this path ends, and may not be the lowest.", "eV": {"r²SCAN+rVV10": -4.86, "HSE06-D3(BJ)": -4.76, "rev-vdW-DF2": -4.54, "RPBE": -3.81, "ωB97M-V": -5.05}, "agreement": "The slab's 4 methods with dispersion agree on the sign, and span 0.51 eV, or 10% of r²SCAN+rVV10's value. RPBE, without dispersion, has the same sign as r²SCAN+rVV10.", "zero_point_term_to_add_eV": {"r²SCAN+rVV10": 0.01}}, {"quantity": "reaction energy to the lowest product found", "definition": "The energy of the same bond's splitting, to the lowest product of a separate search over sites and conformers, which a learned potential proposed and DFT relaxed. No path to that product was calculated. This case's series take this value. In it Cl61 is bonded to F62 and F64; F63 is bonded to P55.", "eV": {"r²SCAN+rVV10": -5.53, "HSE06-D3(BJ)": -5.47, "rev-vdW-DF2": -5.17, "RPBE": -4.46, "ωB97M-V": -5.8}, "agreement": "The slab's 4 methods with dispersion agree on the sign, and span 0.63 eV, or 11% of r²SCAN+rVV10's value. RPBE, without dispersion, has the same sign as r²SCAN+rVV10."}], "states": {"about": "All of these are r²SCAN+rVV10's, unless a key names another method. An atom's number is its place in the cell, and a bonded neighbour is any atom within about 1.3 times the sum of the covalent radii, which at a saddle can be a mere contact. Energies count from the surface before the step, with any arriving gas far away. A slab's gap and edges are those of the whole thin slab at its k-points, surface states and underside included, so they aren't the material's own. Those points omit Γ, so they can overstate even the slab's gap, and serve only to compare states. Where a molecule has no bound empty level, its LUMO is a state of its box. The dipole is the whole cell's, and is positive where its positive end is on top.", "in_order": [{"state": "the surface before the step", "is": "a minimum", "bonded_neighbours_Å": {"In49": "P59 2.51, P55 2.51, P43 2.52", "P55": "In51 2.51, In49 2.51, In40 2.57"}, "bader_charges_e": {"In49": 0.87, "P55": -0.82}, "gap_eV": {"r²SCAN+rVV10": 1.87, "HSE06-D3(BJ)": 2.25}, "band_edges_from_the_vacuum_eV": {"r²SCAN+rVV10": {"highest_filled": -5.66, "lowest_empty": -3.79}, "HSE06-D3(BJ)": {"highest_filled": -5.86, "lowest_empty": -3.61}}, "dipole_e_Å": 0.0}, {"state": "the arriving gas", "is": "a molecule of ClF₃", "lengths_Å": {"F63–Cl61": 1.61}, "bonded_neighbours_Å": {"Cl61": "F63 1.61, F62 1.71, F64 1.71", "F63": "Cl61 1.61"}, "bader_charges_e": {"Cl61": 1.31, "F63": -0.37}, "homo_lumo_gap_eV": {"r²SCAN+rVV10": 3.45, "HSE06-D3(BJ)": 5.12}}, {"state": "the path's start", "is": "no minimum, but the point from which DFT's free relaxation began, as the potential's search placed it", "energy_eV": -0.17, "lengths_Å": {"F63–Cl61": 1.62, "In49–F63": 3.85, "P55–Cl61": 3.76}}, {"state": "the path's end", "is": "a minimum", "energy_eV": -4.86, "lengths_Å": {"F63–Cl61": 2.87, "In49–F63": 3.58, "P55–Cl61": 3.23}, "bonded_neighbours_Å": {"In49": "F62 2.38, P55 2.48, P59 2.59, P43 2.62", "P55": "In51 2.47, In49 2.48, In40 2.56", "Cl61": "F62 1.85, F64 1.94", "F63": "P59 1.61"}, "bader_charges_e": {"In49": 1.06, "P55": -0.72, "Cl61": 0.33, "F63": -0.82, "sum over the atoms from the gas": -1.66}, "gap_eV": {"r²SCAN+rVV10": 1.9, "HSE06-D3(BJ)": 2.31}, "dipole_e_Å": -0.4, "other_bonds_since_the_reactants": "In49–F62, In50–F64 and P59–F63 formed"}]}, "structures": {"about": "Positions in Å of the reacting groups and the atoms that hold them, with the vacuum along +z. The minima and saddles are r²SCAN+rVV10's. The slab is periodic in its plane, so two bonded atoms may be printed a cell apart.", "the path's start": "In40 6.24 2.93 12.56; P43 4.16 -1.48 12.47; In49 4.16 0.41 14.14; In50 4.16 6.29 14.14; In51 8.33 0.40 14.13; P55 6.25 1.64 14.78; P59 2.08 1.66 14.79; Cl61 5.45 2.09 18.43; F62 6.61 1.10 19.20; F63 4.72 0.74 17.94; F64 4.22 2.97 17.62", "the path's end": "In40 6.26 2.94 12.52; P43 4.15 -1.37 12.63; In49 4.34 0.50 14.45; In50 4.17 6.16 14.43; In51 8.36 0.34 14.05; P55 6.46 1.74 14.78; P59 1.91 1.39 14.34; Cl61 4.09 3.10 16.50; F62 3.94 1.26 16.68; F63 1.48 2.35 15.57; F64 4.23 5.01 16.25"}, "run_times": ["search for the step's paths with the learned potential PET-MAD and D3(BJ) (64 atoms): 457 s on 16 vCPUs (Intel Xeon).", "starts for a second search with the learned potential PET-MAD and D3(BJ) (64 atoms): 153 s on 8 vCPUs (AMD EPYC).", "searches for saddles and their ends with a learned potential, and not DFT (64 atoms): 145 s on one shared H100.", "r²SCAN+rVV10 relaxation, with the learned potential PET-MAD choosing the steps, 5 runs (60 to 64 atoms): 49 to 462 s each on 16 vCPUs (AMD EPYC, AMD EPYC 9755, Intel Xeon Platinum 8488C).", "r²SCAN+rVV10 single point, with a search for lower electronic states, 7 runs (60 to 64 atoms): 73 to 705 s each on 16 vCPUs (AMD EPYC, AMD EPYC 9755, Intel Xeon, Intel Xeon 6975P-C, Intel Xeon Platinum 8488C).", "r²SCAN+rVV10 relaxation of a molecule in the DFT code, with the learned potential PET-MAD choosing the steps (4 atoms): 16 s on 8 vCPUs (AMD EPYC).", "r²SCAN+rVV10 single point of a molecule in the DFT code, with a search for lower electronic states (4 atoms): 16 s on 8 vCPUs (AMD EPYC).", "r²SCAN+rVV10 search for saddles and their ends in the DFT code, with the learned potential PET-MAD choosing the steps (64 atoms): 423 s on 16 vCPUs (AMD EPYC).", "rev-vdW-DF2 single point, with a search for lower electronic states, 3 runs (60 to 64 atoms): 58 to 114 s each on 16 vCPUs (AMD EPYC, Intel Xeon 6975P-C).", "RPBE single point, with a search for lower electronic states, 3 runs (60 to 64 atoms): 44 to 88 s each on 16 vCPUs (AMD EPYC, Intel Xeon 6975P-C).", "HSE06-D3(BJ) single point, with a search for lower electronic states, 3 runs (60 to 64 atoms): 21 to 28 s each on one H100.", "ωB97M-V single point, with a search for lower electronic states, 2 runs (64 atoms): 66 to 68 s each on one H100.", "rev-vdW-DF2 single point of a molecule in the DFT code, with a search for lower electronic states (4 atoms): 15 s on 8 vCPUs (AMD EPYC).", "RPBE single point of a molecule in the DFT code, with a search for lower electronic states (4 atoms): 6 s on 8 vCPUs (AMD EPYC).", "HSE06-D3(BJ) single point of a molecule in the DFT code, with a search for lower electronic states (4 atoms): 34 s on 8 vCPUs (Intel Xeon).", "ωB97M-V single point of a molecule in the DFT code, with a search for lower electronic states (4 atoms): 63 s on 8 vCPUs (Intel Xeon).", "ωB97M-V single point, with a search for lower electronic states (60 atoms): 61 s on one H200.", "r²SCAN+rVV10 force constants by finite differences in the DFT code, 2 runs (60 to 64 atoms): 741 to 2,354 s each on 16 vCPUs (Intel Xeon).", "r²SCAN+rVV10 force constants by finite differences in the DFT code (4 atoms): 137 s on 8 vCPUs (Intel Xeon)."]}